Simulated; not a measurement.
{"formula": "TaNb14Zn", "space_group": "P4/mmm", "property": "optical response and colour of a metal", "method": {"name": "r²SCAN", "program": "dft", "known_error": "In our tests on 21 metals, its reflectance near 633 nm missed the measured one by 4 percentage points in the median, but by 19 to 28 in copper, TiN and AuAl₂, and in an earlier test by 38 in VN."}, "notes": ["The spectrum is that of independent particles, without local fields or spin–orbit coupling. The free electrons' damping isn't calculated, but taken as 0.1 eV. The transitions between bands are smeared by 0.1 eV, and their lifetimes, which would smooth peaks and dips, are left out.", "A reflectance is a flat surface's at normal incidence, and the colour is that of its mirror reflection in daylight. They and ε are means over polarisations. The film is free-standing and has that mean ε, and the sunlight is AM1.5G. The sphere is far smaller than the wavelength, and a value for a range is a mean over photon energy.", "The lowest plasmon is taken as the first energy at which ε₁ rises through zero with an ε₂ under 2, or under 5 if that zero is sharp. The strongest peak of energy loss can lie far higher. Over 8 eV ε₁ often grazes zero, so the plasmon can be many eV wide, and another zero could have counted. Its energy hasn't been tested against measurement."], "values": {"unscreened_plasma_energy_of_free_electrons_eV": 5.71, "polarisation_of_plasmon_and_onset": "none, as they are those of the mean ε", "lowest_plasmon_eV": 11.91, "interband_onset_eV": null, "reflectance_percent": {"450 nm": 53, "550 nm": 64, "633 nm": 69, "650 nm": 70}, "permittivity_at_633_nm": {"ε1": -14, "ε2": 24}, "interband_ε2": {"0.5 eV": 109, "0.75 eV": 70, "1 eV": 56, "1.25 eV": 39, "1.5 eV": 35, "2 eV": 23, "3 eV": 18, "5 eV": 18}, "plasmonic_quality_−ε1/ε2_at_633_nm": 0.59, "colour_CIELAB": {"L*": 84, "a*": 3, "b*": 9, "C*": 10}, "sunlight_absorbed_by_an_opaque_piece_percent": 30, "daylight_through_a_10_nm_film_percent": 22, "width_of_hyperbolic_range_eV": 0.0, "absorption_of_a_small_sphere_in_water_um2_per_um3": {"400 to 700 nm": 14, "700 to 1350 nm": 3.0}, "mean_interband_ε2_from_800_to_2500_nm": 57}, "structure": {"cell": {"a": 6.585, "c": 6.583}, "sites": [["Ta", "1a", 0, 0, 0], ["Nb", "1b", 0, 0, 0.5], ["Nb", "1d", 0.5, 0.5, 0.5], ["Nb", "2e", 0, 0.5, 0.5], ["Nb", "2f", 0, 0.5, 0], ["Nb", "8r", 0.2475, 0.2475, 0.2533], ["Zn", "1c", 0.5, 0.5, 0]], "relaxed_in": "r²SCAN", "starting_structure": "a calculated one from the Alexandria database"}, "ground_state": {"method": "r²SCAN", "program": "dft", "energy_above_hull_meV_per_atom": 26, "magnetic_order": "none"}, "notes_on_the_results": {"notes": ["The free electrons' plasma energy is 5.71 eV (5.7 across c and 5.8 along c). The mean ε₁ first rises through zero at 4.18 eV, but with an ε₂ of 16 that is too damped to count as a plasmon. The lowest zero that is sharp, or has little loss, is the plasmon at 11.91 eV.", "Up to 8 eV, the mean ε₂ of the transitions between bands has a local peak of 19 at 4.7 eV. It is already over 1 at 0.3 eV, the lowest energy that is looked at, so no onset is given. A clear window, in which it stays under 1 just above the plasmon, is looked for only where the plasmon lies under 5 eV.", "The absorption of a small sphere of it in water has no strong, clear peak between 0.5 and 5 eV, but rises to 29 μm² per μm³ by 5 eV. The sphere's plasmon needs ε₁ near −3.5 and a small ε₂.", "From 4.05 eV to 4.46 eV, ε₁ is negative for one polarisation and positive for another. But to count as hyperbolic it has to be larger in size than ε₂ in both, and no such range is 0.05 eV wide. Within that stretch it comes nearest at 4.43 eV, where ε is −0.33 + 17i across c and 0.43 + 18i along c."]}, "run_times": {"this_property": ["r²SCAN single point with independent-particle optics (16 atoms, 200 k-points, 100-point k-mesh for the optics, 267 bands, k·p interpolation between the k-points): 3.1 min on 4 vCPUs (Intel Xeon)."]}}